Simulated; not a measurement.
{"formula": "ZrSnS3", "space_group": "Pnma", "property": "the electronic and static permittivities, Born charges and optical vibrations at Γ", "method": {"name": "the dielectric response, starting from the crystal as relaxed in PBE+D3", "program": "our DFT code", "run_in": "PBE+D3", "as_run": ["Our DFT code calculated the response to a field and the vibrations at Γ by perturbation theory in PBE+D3, for the relaxed crystal."], "by_quantity": ["birefringence: PBE+D3, of the electrons alone, at long wavelengths; in size", "refractive index: PBE+D3, of the electrons alone, at long wavelengths"], "in_general": "Perturbation theory gives the electronic permittivity and, except in most magnets, the Born charges. Where it can't take the ground state's functional, another stands in. Harmonic vibrations give the ions' part. Against measurements, r²SCAN's electronic permittivity was typically 5% off (HSE06's 2%), at worst 31% high or 66% low, and the top frequency 3%. Across 120 crystals, r²SCAN's static permittivity was typically 4% off below 20, and 21% above. Our DFT code gives the electrons' response and force constants. A repeat uses VASP. Our own scripts take slopes where runs give only forces or Berry phases, impose symmetry and sum rules, find the modes, and apply Gonze and Lee's formulas.", "caveats": ["In our tests r²SCAN's ε∞ was 7% above measurement in GaAs, but 29% in Cu₂O, whose band edge has d states."]}, "notes": ["Our DFT code calculated the response to a field and the vibrations at Γ by perturbation theory in PBE+D3, for the relaxed crystal."], "caution": "Some of these results are doubtful; see the notes after them.", "structure": {"cell": {"a": 9.146, "b": 3.709, "c": 13.594}, "sites": [["Zr", "4c", 0.1649, 0.25, 0.0472], ["Sn", "4c", 0.0346, 0.25, 0.6715], ["S", "4c", 0.0094, 0.25, 0.8902], ["S", "4c", 0.1663, 0.25, 0.4877], ["S", "4c", 0.2739, 0.25, 0.2182]], "relaxed_in": "PBE+D3", "starting_structure": "a measured one from the Crystallography Open Database"}, "values": {"electronic_permittivity": 10.41, "static_permittivity": 26.5, "refractive_index": 3.226, "birefringence": 0.187, "lowest_optical_vibration_at_Γ_in_cm⁻¹": 32, "highest_vibration_at_Γ_without_the_longitudinal_shift_in_cm⁻¹": 334, "highest_vibration_at_Γ_with_the_longitudinal_shift_in_cm⁻¹": 335}, "notes_on_the_results": {"notes": ["Electronic permittivity ε∞, with the ions held: 10.19 along a, 11.12 along b and 9.91 along c, with a mean of 10.41. Well below the gap and above the vibrations, the mean gives a refractive index of 3.226, and the birefringence is 0.187. In PBE+D3, whose gaps are usually too narrow, the least direct gap is only 0.80 eV, so the index and the figures that follow from it may be too large. In our tests r²SCAN's ε∞ was 7% above measurement in GaAs, but 29% in Cu₂O, whose band edge has d states.", "Born charges in e, as means over directions: Zr +5.02 (principal values +2.58, +5.61 and +6.87), Sn +3.16 (principal values +2.70, +3.07 and +3.71), S1 −2.99 (principal values −3.32, −3.26 and −2.39), S2 −2.80 (principal values −4.03, −2.61 and −1.76), S3 −2.39 (principal values −2.95, −2.60 and −1.63).", "Static permittivity, with the ions free and the cell held: 20.6 along a, 35.3 along b and 23.5 along c, with a mean of 26.5. Of the 16.1 that the ions add to the mean, 7.75 comes from the vibration at 170 cm⁻¹ (kinetic energy 66% S and 29% Zr), 2.53 from that at 66 cm⁻¹ (50% Sn, 28% Zr and 22% S) and 1.92 from that at 228 cm⁻¹ (76% S, 14% Zr and 11% Sn). The lowest vibration that adds 0.1 or more is at 33 cm⁻¹ (42% Sn, 31% Zr and 27% S), and adds 0.16. The polar vibrations' mean frequency, weighted by what each adds and taken over inverse squares, is 114 cm⁻¹.", "Optical vibrations at Γ, without the longitudinal shift, run from 32 to 334 cm⁻¹, and number 57. The lowest one's kinetic energy is 44% Sn, 29% Zr and 28% S, and the highest one's 68% S and 30% Zr. With the field that a long polar wave brings, the highest frequency in any direction is 335 cm⁻¹, and that vibration's kinetic energy is 63% S and 34% Zr."], "on_the_method": {"caveats": ["In PBE+D3, whose gaps are usually too narrow, the least direct gap is only 0.80 eV, so the index and the figures that follow from it may be too large."]}}, "run_times": {"this_calculation": ["Our DFT code, PBE+D3 DFPT Γ-point phonons, permittivity and Born charges with their ground state (20 atoms, 84 k-points, 336-point k-mesh for the field's response in a reduced basis): 7.0 min on 16 vCPUs (AMD EPYC)."]}}